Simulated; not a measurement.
{"formula": "Na2Sr3NpO6", "space_group": "C2/m", "property": "effective masses", "method": {"name": "r²SCAN without spin–orbit coupling or phonons, as the bare bands' conductivity masses, averaged over each edge's carriers at 300 K", "program": "The DFT code and BoltzTraP2 26.3.1"}, "notes": ["A carrier's mass is the harmonic mean over directions.", "The distance to the next band is the least at one k-point, among the states within 0.1 eV of the edge.", "The moments are held in their order, which a real crystal may have lost at 300 K. Another order, even of nearly the same energy, can halve or double a heavy mass.", "Values are capped at 50 mₑ. A heavier mass is only rough, and the interpolation's noise can make it far too light.", "In reality an actinide's 5f bands are much changed by spin–orbit coupling and by correlation, which are left out, so the figures for any edge that is made of them are only a rough guide.", "The remaining notes are on the crystal's structure and ground state.", "A partly filled 5f shell has several states in r²SCAN, and a calculation can end in one that is up to 0.1 eV per atom above the lowest, with another gap and another ranking of the magnetic orders.", "The ground state's moments on neptunium are the spins alone, without the orbital moments that spin–orbit coupling brings. The real moments on neptunium, and their order, may be quite different, or they may vanish.", "r²SCAN puts the filled 5f levels of neptunium too high and the empty ones too low, so the real gap may be much wider than r²SCAN's, as it was by 1.5 to 2 eV in our tests of three dioxides.", "r²SCAN can choose the wrong magnetic order, or give one to a crystal that really has none."], "caution": "Some of these results are doubtful; see the notes after them.", "structure": {"cell": {"a": 6.147, "b": 10.617, "c": 6.07, "beta": 109.42}, "sites": [["Na", "4g", 0, 0.1657, 0], ["Sr", "2c", 0, 0, 0.5], ["Sr", "4h", 0, 0.3257, 0.5], ["Np", "2b", 0, 0.5, 0], ["O", "4i", 0.2829, 0, 0.2396], ["O", "8j", 0.2309, 0.3492, 0.2396]], "relaxed_in": "r²SCAN", "starting_structure": "a calculated one from the Alexandria database"}, "values": {"electron_mass_mₑ": "over 50", "electron_masses_by_direction_mₑ": {"along a": 41, "along b": "over 50", "normal to the ab plane": "over 50"}, "electron_density_of_states_mass_mₑ": 25, "effective_density_of_conduction_states_at_300_K_per_cm3": 3.1e+21, "distance_to_the_next_conduction_band_of_its_spin_eV": 0.11, "hole_mass_mₑ": "over 50", "hole_masses_by_direction_mₑ": {"at 11° from [101]": "over 50", "at 12° from [10−1]": "over 50", "along b": "over 50"}, "hole_density_of_states_mass_mₑ": 29, "effective_density_of_valence_states_at_300_K_per_cm3": 3.9e+21, "distance_to_the_next_valence_band_of_its_spin_eV": 0.0}, "ground_state": {"method": "r²SCAN", "program": "dft", "energy_above_hull_meV_per_atom": 22, "magnetic_order": "antiferromagnetic"}, "notes_on_the_results": {"notes": ["Electrons: 40.6 mₑ along a, 400 along b and 430 normal to the ab plane, with a harmonic mean of 100. Their density-of-states mass, with all bands and valleys, is 24.6 mₑ. At the edge's own wavevector, the next band of its spin lies 0.17 eV higher. Among the states within 0.1 eV of the edge, that vertical distance falls to about 0.11 eV.", "Holes: 95 mₑ at 11° from [101], 140 at 12° from [10−1] and 150 along b, with a harmonic mean of 120. Their density-of-states mass, with all bands and valleys, is 28.7 mₑ. At the edge's own wavevector, the next band of its spin lies 0.04 eV lower. Among the states within 0.1 eV of the edge, that vertical distance falls to zero.", "The gap of these bands, 1.68 eV, is well under HSE06's, 3.75, so their edges may be other states than the real ones, or have other shapes.", "The magnetic cell is twice as large as the crystal's primitive cell. That folds the bands, so the next band can be the same one, brought from another wavevector."], "on_the_method": {"known_error": "We have no test on magnets or on bands as narrow as its electrons' and holes', whose masses depend strongly on the functional, and whose real carriers often hop as small polarons."}}, "run_times": {"this_property": ["r²SCAN single point with band energies, 5 runs (24 atoms, 108 k-points, spin-polarised): from 30 s (bands at 1 k-point) to 96 s (bands at 320 k-points) on 16 vCPUs, summing to 5.7 min.", "BoltzTraP2, band interpolation and Boltzmann transport (24 atoms, 14 bands, 47 irreducible k-points): 5 s on 4 vCPUs (AMD EPYC).", "Together these used 92 vCPU-minutes."]}}